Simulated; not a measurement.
{"formula": "La4Y3ScS8", "space_group": "R-3m", "property": "optical response and colour of a metal", "method": {"name": "r²SCAN", "program": "dft", "known_error": "In our tests on 21 metals, its reflectance near 633 nm missed the measured one by 4 percentage points in the median, but by 19 to 28 in copper, TiN and AuAl₂, and in an earlier test by 38 in VN."}, "notes": ["The spectrum is that of independent particles, without local fields or spin–orbit coupling. The free electrons' damping isn't calculated, but taken as 0.1 eV. The transitions between bands are smeared by 0.1 eV, and their lifetimes, which would smooth peaks and dips, are left out.", "A reflectance is a flat surface's at normal incidence, and the colour is that of its mirror reflection in daylight. They and ε are means over polarisations. The film is free-standing and has that mean ε, and the sunlight is AM1.5G. The sphere is far smaller than the wavelength, and a value for a range is a mean over photon energy.", "r²SCAN misplaces the f levels of La, so the transitions from or to them are unreliable.", "The lowest plasmon is taken as the first energy at which ε₁ rises through zero with an ε₂ under 2, or under 5 if that zero is sharp. The strongest peak of energy loss can lie far higher. Over 8 eV ε₁ often grazes zero, so the plasmon can be many eV wide, and another zero could have counted. Its energy hasn't been tested against measurement."], "values": {"unscreened_plasma_energy_of_free_electrons_eV": 5.17, "least_unscreened_plasma_energy_over_polarisations_eV": 5.11, "polarisation_of_plasmon_and_onset": "none, as they are those of the mean ε", "lowest_plasmon_eV": 12.18, "interband_onset_eV": null, "reflectance_percent": {"450 nm": 24, "550 nm": 44, "633 nm": 69, "650 nm": 73}, "permittivity_at_633_nm": {"ε1": -4.2, "ε2": 2.2}, "interband_ε2": {"0.5 eV": 43, "0.75 eV": 9.7, "1 eV": 4.0, "1.25 eV": 2.6, "1.5 eV": 2.0, "2 eV": 1.9, "3 eV": 1.7, "5 eV": 4.8}, "plasmonic_quality_−ε1/ε2_at_633_nm": 1.9, "colour_CIELAB": {"L*": 74, "a*": 12, "b*": 30, "C*": 32}, "sunlight_absorbed_by_an_opaque_piece_percent": 32, "daylight_through_a_10_nm_film_percent": 75, "width_of_hyperbolic_range_eV": 0.0, "absorption_of_a_small_sphere_in_water_um2_per_um3": {"400 to 700 nm": 54, "700 to 1350 nm": 5.5}, "mean_interband_ε2_from_800_to_2500_nm": 8.1}, "structure": {"cell": {"a": 7.935, "c": 20.061}, "sites": [["La", "3a", 0, 0, 0], ["La", "9e", 0.5, 0, 0], ["Y", "9d", 0.5, 0, 0.5], ["Sc", "3b", 0, 0, 0.5], ["S", "6c", 0, 0, 0.2427], ["S", "18h", 0.1626, 0.8374, 0.5743]], "relaxed_in": "r²SCAN", "starting_structure": "a calculated one from the Alexandria database"}, "ground_state": {"method": "r²SCAN", "program": "dft", "energy_above_hull_meV_per_atom": 17, "magnetic_order": "none"}, "notes_on_the_results": {"notes": ["The free electrons' plasma energy is 5.17 eV (5.1 across c and 5.3 along c). The mean ε₁ first rises through zero at 2.84 eV, but with an ε₂ of 2.1 that is too damped to count as a plasmon. With such a loss a zero counts only if its width is under a fifth of its energy, and this one's width is 1.33 eV. The lowest zero that is sharp, or has little loss, is the plasmon at 12.18 eV.", "Up to 8 eV, the mean ε₂ of the transitions between bands has a local peak of 2.7 at 2.4 eV. It is already over 1 at 0.3 eV, the lowest energy that is looked at, so no onset is given. But it falls under 1 higher up. Counting only energies below 5 eV, it stays there longest from 3.54 eV, and that stretch ends at 3.76 eV. A clear window, in which it stays under 1 just above the plasmon, is looked for only where the plasmon lies under 5 eV.", "At 633 nm, depending on the polarisation, it reflects 67% across c and 75% along c, a contrast of 8 points.", "Between 0.5 and 5 eV, a small sphere of it in water absorbs with its most prominent peak at 2.03 eV, where its cross-section for each volume is 99 μm² per μm³ and ε is −3.5 + 1.7i. The sphere's plasmon needs ε₁ near −3.5 and a small ε₂.", "From 2.61 eV to 2.92 eV, ε₁ is negative for one polarisation and positive for another. But to count as hyperbolic it has to be larger in size than ε₂ in both, and no such range is 0.05 eV wide. Within that stretch it comes nearest at 2.78 eV, where ε is −0.49 + 2.3i across c and 0.42 + 1.9i along c."]}, "run_times": {"this_property": ["r²SCAN single point with independent-particle optics (16 atoms, 6×6×6 k-mesh, 241 bands, k·p interpolation between the k-points): 4.0 min on 4 vCPUs (AMD EPYC)."]}}